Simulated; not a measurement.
{"formula": "K2P2O5F2", "space_group": "C2/c", "property": "effective masses", "method": {"name": "r²SCAN without spin–orbit coupling or phonons, as the bare bands' conductivity masses, averaged over each edge's carriers at 300 K", "program": "The DFT code and BoltzTraP2 26.3.1", "known_error": "We have no test on bands as narrow as its holes', whose masses depend strongly on the functional, and whose real carriers often hop as small polarons, while in our tests the electrons' masses of 12 semiconductors were 8% off HSE06's."}, "notes": ["A carrier's mass is the harmonic mean over directions.", "The distance to the next band is the least at one k-point, among the states within 0.1 eV of the edge.", "A density-of-states mass gives the effective density of states at 300 K, and can lie under the conductivity mass where a band isn't parabolic.", "Values are capped at 50 mₑ. A heavier mass is only rough, and the interpolation's noise can make it far too light.", "Coordinates of k are in the reciprocal axes of the conventional cell.", "The remaining notes are on the crystal's structure and ground state.", "The gap in r²SCAN is typically 20 to 30% too narrow, by our tests."], "structure": {"cell": {"a": 12.594, "b": 7.552, "c": 7.229, "beta": 91.77}, "sites": [["K", "8f", 0.1406, 0.1357, 0.3666], ["P", "8f", 0.098, 0.3026, 0.8596], ["O", "4e", 0, 0.604, 0.25], ["O", "8f", 0.0609, 0.2005, 0.0205], ["O", "8f", 0.1707, 0.2164, 0.7291], ["F", "8f", 0.1527, 0.4782, 0.9315]], "relaxed_in": "r²SCAN", "starting_structure": "a measured one from the Crystallography Open Database"}, "values": {"electron_mass_mₑ": 0.57, "electron_masses_by_direction_mₑ": {"at 3° from [101]": 0.52, "along b": 0.57, "at 27° from [10−1]": 0.61}, "electron_density_of_states_mass_mₑ": 0.56, "effective_density_of_conduction_states_at_300_K_per_cm3": 1.1e+19, "conduction_bottom_at": "Γ", "distance_to_the_next_conduction_band_eV": 2.04, "hole_mass_mₑ": 19, "hole_masses_by_direction_mₑ": {"along b": 12, "at 2° from c": 16, "at 2° from the normal to the bc plane": "over 50"}, "hole_density_of_states_mass_mₑ": 15, "effective_density_of_valence_states_at_300_K_per_cm3": 1.5e+21, "valence_top_at": "zone-boundary point k = (0.5, 0.5, 0)", "distance_to_the_next_valence_band_eV": 0.0}, "ground_state": {"method": "r²SCAN", "program": "dft", "energy_above_hull_meV_per_atom": 0, "magnetic_order": "none"}, "notes_on_the_results": {"notes": ["Holes, whose edge lies at the zone-boundary point k = (0.5, 0.5, 0): 11.5 mₑ along b, 15.9 at 2° from c and 120 at 2° from the normal to the bc plane, with a harmonic mean of 18.9. Their density-of-states mass, with all bands and valleys, is 15.1 mₑ. At the edge's own wavevector, the next band lies 0.17 eV lower. Among the states within 0.1 eV of the edge, that vertical distance falls to zero."]}, "run_times": {"this_property": ["r²SCAN single point with band energies, 5 runs (22 atoms, 30 k-points): from 11 s (bands at 53 k-points) to 31 s (bands at 320 k-points) on 16 vCPUs (AMD EPYC), summing to 1.7 min.", "BoltzTraP2, band interpolation and Boltzmann transport (22 atoms, 5 bands, 298 irreducible k-points): 4 s on 4 vCPUs (AMD EPYC).", "Together these used 28 vCPU-minutes."]}}